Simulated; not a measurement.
{"material": "amorphous Si₄O₅N₂", "defect": "Ir in place of Si", "method": "These results are calculated by density functional theory, in the hybrid HSE06 unless a key names another functional. The film is modelled by 6 periodic cells, with no surface, which were chosen from 32 for a low energy, a wide gap and few dangling bonds. First learned NEP potentials quenched them from the melt at about 4 K/ps and a chosen density, with springs against gas molecules, and the learned PET-MAD-S 1.6 annealed those. r²SCAN then aged each by keeping whichever of over 100 local disturbances lowered it, and r²SCAN+rVV10 relaxed it to zero stress. Plain r²SCAN then relaxed its atoms once more. Each site is a random Si atom of a cell. The film only relaxes about the defect, and isn't melted or annealed with it, so an impurity that was there during growth may be bonded otherwise. Our plane-wave PAW DFT code relaxed each charge at fixed volume and spin, first in r²SCAN (500 eV) from distorted starts and from the neighbouring charges' structures, and then in HSE06 (450 eV) from the best of those, at the k-point (¼, ¼, ¼), with Γ too for the band edges. Spin–orbit coupling and zero-point motion are left out. Charged cells have Kumagai and Oba's correction, and vertical levels that of Gake et al., both in our own code, with the film's dielectric constants from perturbation theory in r²SCAN, at Γ in one to three of its cells.", "known_error": "In our tests, mostly on vacancies, H and main-group guests in oxides and nitrides, a site's thermodynamic level in HSE06 moved by 0.05 eV in VASP at the same structures (root mean square), by 0.2 in a cell four times as large, and by 0.2 with 60% more starts, which moved a mean of six sites by 0.1. Most hardly moved, and a few by 1 eV or more. Those starts moved HSE06's vertical levels by 0.4 eV, and formation energies in both HSE06 and r²SCAN by 0.2, apart from two sites in Si₃N₄. Where we compared them, HSE06's gaps of such cells lay from about 1.5 eV under measured ones (SiO₂ and AlN) to about 1 over (Nb₂O₅), so whether a level near an edge is in a real film's gap isn't settled.", "check_against_measurements": "We found no measured level of an identified defect in an amorphous nitride. In HSE06, eleven vertical levels in amorphous oxides were 0.9 eV from measured absorption, photoemission and detrapping energies (root mean square), which misses our bar of 0.6, though an absorption also has the attraction that these leave out. The error in a change was 1.2 eV, against 2.1 for predicting none. HSE06's thermodynamic levels in two silicate glasses failed against redox potentials in melts: under 80% of pairs were in order, and changes were worse than predicting none. A melt compensates each charge and these cells don't, and the errors follow the defect's charge, by about 1 eV for each unit.", "warnings": ["Some of these results are doubtful; see the notes after them."], "definitions": "A level is the Fermi level at which two relaxed charges are equal in energy, whatever barrier lies between them. A vertical level keeps the atoms of its first charge, and has no attraction between electron and hole. Each method's edges are its own highest filled and lowest empty levels of the same cell with nothing added. They can be tail states, and they and the film's own traps can lie on the miscoordinated atoms that a fast quench leaves. U is the level at which a charge gains an electron less that at which it loses one. It is given only at sites where every carrier is on or beside the defect, and the spin on the Ir changes in both steps with no bond between anions made or broken, so its mean needn't be the difference of the mean levels. A carrier counts as spread if under about half of it lies in a sphere of 15 atoms' volume. So small a cell can't hold a shallow, hydrogen-like state. A state with no unpaired electron is spin-restricted. Each method has its own state of each charge, which is the lowest that it found, except that one with a spread carrier has to be 0.7 eV lower to count, and one with a carrier trapped elsewhere 0.5 eV. Charges that weren't tried can be lower, as the film itself can trap further carriers. A bond is any contact within 0.45 Å of the covalent radii's sum that no third atom bridges at over 80°. Formation energies have the Fermi level at the method's own valence edge, and exchange atoms with fcc Ir and Si. They leave out what the glass itself gained, where undoing the defect shows a gain. If the Ir held all the change, its formal valence would be the charge plus 4. An atom's spin or share is that in its Voronoi cell.", "charges_tried": ["+1", "0", "−1", "−2"], "charges_left_out_as_too_large_for_the_cell": ["−3"], "site": "2 of 6", "place_angstrom": [8.46, 5.8, 5.57], "bonds_of_the_Si_that_was_there_in_r2scan": "O at 1.60, O at 1.61, O at 1.62, O at 1.63 Å", "the_host_cells_atoms_by_number_of_bonds_in_r2scan": {"N": {"3": 20}, "O": {"2": 50}, "Si": {"4": 40}}, "structure_before_relaxing_made_from_the_r2scan_host": {"lattice_angstrom": [[11.634, -0.256, 0.171], [-0.246, 10.845, -0.217], [0.17, -0.221, 11.274]], "positions_angstrom": {"N1": [8.32, 10.47, 7.7], "N2": [6.98, 2.44, 10.48], "N3": [9.08, 9.71, 2.35], "N4": [3.96, 1.21, 9.97], "N5": [8.33, 8.08, 0.65], "N6": [2.62, 1.89, 1.25], "N7": [1.81, 10.09, 5.14], "N8": [1.41, 1.36, 3.61], "N9": [5.89, -0.08, 9.21], "N10": [10.74, 10.32, 4.77], "N11": [5.42, 3.19, 5.36], "N12": [10.48, 3.26, 8.0], "N13": [1.07, 9.55, 2.85], "N14": [8.21, -0.28, 4.99], "N15": [11.22, 9.08, 0.45], "N16": [10.86, 7.43, 2.22], "N17": [5.6, 4.95, 9.58], "N18": [10.18, 1.37, 3.58], "N19": [5.34, 3.08, 8.09], "N20": [-0.11, 7.8, 4.72], "O21": [5.24, 10.31, 4.9], "O22": [11.15, 0.43, 7.83], "O23": [4.52, 2.61, 2.85], "O24": [7.87, 3.74, 8.15], "O25": [1.38, 0.36, 10.49], "O26": [5.9, 7.86, 4.61], "O27": [11.75, 2.07, 5.91], "O28": [9.12, 4.36, 5.88], "O29": [1.71, 5.86, 5.17], "O30": [5.25, 1.02, 0.85], "O31": [6.88, 5.55, 5.53], "O32": [10.81, 0.75, 0.96], "O33": [8.95, 2.41, 1.3], "O34": [11.31, 6.09, 7.1], "O35": [4.63, 5.37, 6.89], "O36": [10.32, 8.5, 7.99], "O37": [0.43, 4.8, 9.52], "O38": [9.09, 1.88, 6.39], "O39": [10.16, 10.27, 9.82], "O40": [7.41, 8.49, 9.22], "O41": [11.44, 5.17, 3.67], "O42": [3.54, 6.33, 0.11], "O43": [1.93, 2.99, 10.53], "O44": [6.6, 1.35, 3.65], "O45": [4.68, 5.6, 4.21], "O46": [3.8, 8.44, 5.98], "O47": [1.3, 2.67, 8.06], "O48": [5.39, 4.92, 1.01], "O49": [9.62, 3.59, 10.44], "O50": [6.78, 3.88, 3.09], "O51": [9.83, 5.87, 9.06], "O52": [6.67, 6.44, 2.63], "O53": [2.02, 3.88, 3.31], "O54": [6.73, 1.18, 6.71], "O55": [2.93, 9.96, 7.92], "O56": [6.09, 7.11, 11.06], "O57": [4.26, 7.54, 2.4], "O58": [2.06, 6.27, 2.49], "O59": [3.76, 0.11, 2.95], "O60": [8.78, 6.82, 6.79], "O61": [7.9, 4.72, 0.89], "O62": [6.95, 9.66, 11.48], "O63": [6.14, 9.01, 7.02], "O64": [4.24, 1.04, 7.07], "O65": [9.13, 6.36, 4.19], "O66": [6.45, 9.67, 2.68], "O67": [0.09, 3.08, 1.82], "O68": [2.95, 4.62, 8.71], "O69": [2.01, 8.18, 0.84], "O70": [1.51, 8.06, 6.86], "Si71": [2.51, 9.27, 6.49], "Si72": [5.29, 8.89, 5.67], "Si73": [1.54, 2.6, 2.43], "Si74": [11.56, 1.11, 4.63], "Si75": [6.72, -0.16, 4.16], "Si76": [0.34, 9.4, 4.43], "Si77": [10.49, 4.37, 9.31], "Si78": [3.0, 7.06, 1.46], "Si79": [7.26, 8.17, 10.78], "Si80": [9.61, -0.23, 3.99], "Si81": [10.37, 1.9, 1.97], "Si82": [0.77, 6.97, 5.93], "Si83": [4.51, 4.57, 8.3], "Si84": [0.61, 8.67, 1.5], "Si85": [8.27, 3.31, 0.14], "Si86": [5.83, 2.75, 3.75], "Si87": [5.39, 4.93, 5.53], "Si88": [6.72, 4.99, 1.93], "Si89": [2.5, 1.51, 10.84], "Si90": [2.34, -0.09, 3.72], "Si91": [1.65, 3.8, 9.18], "Si92": [5.25, 5.72, 11.05], "Si93": [8.2, 0.55, 6.51], "Si94": [1.43, 5.33, 3.64], "Si95": [11.58, -0.48, 11.16], "Si96": [4.25, 0.28, 8.54], "Si97": [6.59, 3.53, 9.15], "Si98": [11.54, 2.0, 7.51], "Si99": [5.68, 1.1, 10.53], "Si100": [7.59, 9.44, 1.58], "Si101": [9.94, 10.1, 8.23], "Si102": [10.06, 6.89, 7.78], "Si103": [6.86, 9.72, 8.29], "Si104": [9.06, 3.33, 7.1], "Si105": [5.33, 6.9, 3.45], "Si106": [5.42, 2.12, 6.72], "Si107": [4.08, 1.36, 1.93], "Si108": [10.67, 6.61, 3.7], "Si109": [9.84, 8.48, 1.32], "Ir110": [8.46, 5.8, 5.57]}}, "gap_in_hse06_ev": 5.33, "gap_in_r2scan_ev": 4.35, "levels": [{"charges": "+1/0", "above_valence_edge_in_hse06_ev": 0.48, "below_conduction_edge_in_hse06_ev": 4.84, "above_valence_edge_in_r2scan_ev": 0.04}, {"charges": "0/−1", "above_valence_edge_in_hse06_ev": 2.37, "below_conduction_edge_in_hse06_ev": 2.96, "above_valence_edge_in_r2scan_ev": 1.87}, {"charges": "−1/−2", "above_valence_edge_in_hse06_ev": 4.38, "below_conduction_edge_in_hse06_ev": 0.94, "above_valence_edge_in_r2scan_ev": 3.57}], "vertical_levels": [{"from_charge": "+1", "to_charge": "0", "above_valence_edge_in_hse06_ev": 1.79, "below_conduction_edge_in_hse06_ev": 3.53}, {"from_charge": "0", "to_charge": "+1", "above_valence_edge_in_hse06_ev": -0.38, "below_conduction_edge_in_hse06_ev": 5.7, "notes_on_hse06": ["Here it lies within the valence band."]}, {"from_charge": "0", "to_charge": "−1", "above_valence_edge_in_hse06_ev": 3.5, "below_conduction_edge_in_hse06_ev": 1.82}, {"from_charge": "−1", "to_charge": "0", "above_valence_edge_in_hse06_ev": 1.41, "below_conduction_edge_in_hse06_ev": 3.92}, {"from_charge": "−1", "to_charge": "−2", "above_valence_edge_in_hse06_ev": 5.88, "below_conduction_edge_in_hse06_ev": -0.56, "notes_on_hse06": ["Here it lies within the conduction band."]}, {"from_charge": "−2", "to_charge": "−1", "above_valence_edge_in_hse06_ev": 2.67, "below_conduction_edge_in_hse06_ev": 2.65}], "u_by_charge_in_hse06_ev": {"0": 1.89, "−1": 2.01}, "states_in_hse06": [{"charge": "+1", "unpaired_electrons": 0, "carriers": "on or beside the defect", "lowest_of_the_charges_tried_at_fermi_levels": "below 0.48 eV", "formation_energy_in_r2scan_ev": 9.78, "correction_included_in_hse06_ev": 0.53, "bonds_of_the_added_Ir": "O at 1.80, O at 1.80, O at 1.83, O at 1.91 Å", "other_minima": [{"uncorrected_energy_over_this_in_hse06_ev": 0.16, "unpaired_electrons": 2}, {"uncorrected_energy_over_this_in_hse06_ev": 0.67, "unpaired_electrons": 4, "carriers": "some trapped elsewhere in the film"}], "unpaired_electrons_tried_in_either_method": [0, 2, 4], "starts": {"HSE06": 3, "r²SCAN": 22}, "largest_force_ev_per_angstrom": 0.014, "relaxed_positions_of_atoms_that_moved_over_0.15_angstrom": {"N11": [5.15, 3.05, 5.34], "O21": [5.31, 10.12, 4.93], "O26": [6.11, 7.61, 4.82], "O28": [9.26, 4.73, 6.0], "O31": [6.81, 4.98, 5.75], "O35": [4.48, 5.31, 6.91], "O38": [8.91, 2.1, 6.32], "O40": [7.51, 8.59, 9.28], "O44": [6.46, 1.24, 3.67], "O52": [6.7, 6.31, 2.75], "O60": [8.63, 7.15, 6.9], "O61": [7.92, 4.61, 1.0], "O65": [9.12, 6.64, 4.0], "O66": [6.54, 9.52, 2.8], "Si72": [5.38, 8.75, 5.77], "Si86": [5.71, 2.65, 3.76], "Si87": [5.16, 4.76, 5.57], "Si104": [8.99, 3.53, 7.08], "Ir110": [8.13, 6.18, 5.47]}}, {"charge": "0", "unpaired_electrons": 1, "carriers": "on or beside the defect", "lowest_of_the_charges_tried_at_fermi_levels": "above 0.48 eV and below 2.37 eV", "formation_energy_in_r2scan_ev": 9.82, "bonds_of_the_added_Ir": "O at 1.87, O at 1.90, O at 1.92, O at 1.92, O at 2.46 Å", "atoms_with_most_spin": [{"atom": "Ir110", "spin": 0.62}, {"atom": "O31", "spin": 0.14, "from_the_added_atom_angstrom": 1.9, "bonds": "Si at 1.60, Ir at 1.90 Å"}, {"atom": "O60", "spin": 0.11, "from_the_added_atom_angstrom": 1.9, "bonds": "Si at 1.65, Ir at 1.87 Å"}, {"atom": "O65", "spin": 0.11, "from_the_added_atom_angstrom": 1.9, "bonds": "Si at 1.60, Ir at 1.92 Å"}], "other_minima": [{"uncorrected_energy_over_this_in_hse06_ev": 0.27, "unpaired_electrons": 3}], "unpaired_electrons_tried_in_either_method": [1, 3, 5], "starts": {"HSE06": 2, "r²SCAN": 20}, "largest_force_ev_per_angstrom": 0.04, "relaxed_positions_of_atoms_that_moved_over_0.15_angstrom": {"N11": [5.16, 3.08, 5.38], "N12": [10.39, 3.41, 7.91], "O21": [5.3, 10.14, 4.93], "O22": [11.05, 0.57, 7.81], "O25": [1.46, 0.21, 10.44], "O26": [6.11, 7.66, 4.8], "O28": [9.03, 4.62, 5.83], "O31": [6.51, 5.25, 6.2], "O33": [9.01, 2.31, 1.18], "O34": [11.2, 6.19, 7.04], "O35": [4.1, 5.13, 6.97], "O38": [8.94, 2.06, 6.33], "O42": [3.62, 6.38, 0.24], "O43": [1.63, 2.8, 10.54], "O44": [6.45, 1.27, 3.7], "O47": [1.2, 2.79, 8.01], "O49": [9.5, 3.69, 10.38], "O50": [6.72, 3.81, 3.23], "O52": [6.69, 6.3, 2.82], "O57": [4.35, 7.53, 2.55], "O60": [8.61, 7.14, 6.8], "O61": [7.94, 4.6, 1.04], "O65": [9.17, 6.7, 3.98], "O66": [6.54, 9.56, 2.79], "O68": [2.88, 4.52, 9.08], "O69": [2.14, 8.26, 0.91], "Si72": [5.37, 8.77, 5.77], "Si77": [10.38, 4.46, 9.26], "Si83": [4.34, 4.46, 8.43], "Si87": [5.06, 4.79, 5.71], "Si91": [1.49, 3.77, 9.28], "Si98": [11.44, 2.13, 7.46], "Si104": [8.95, 3.54, 7.01], "Si105": [5.35, 6.81, 3.59], "Ir110": [7.96, 6.15, 5.36]}}, {"charge": "−1", "unpaired_electrons": 0, "carriers": "on or beside the defect", "lowest_of_the_charges_tried_at_fermi_levels": "above 2.37 eV and below 4.38 eV", "formation_energy_in_r2scan_ev": 11.68, "correction_included_in_hse06_ev": 0.18, "bonds_of_the_added_Ir": "O at 1.95, O at 1.95, O at 1.99, O at 2.00, O at 2.40 Å", "other_minima": [{"uncorrected_energy_over_this_in_hse06_ev": 0.19, "unpaired_electrons": 2}, {"uncorrected_energy_over_this_in_hse06_ev": 0.32, "unpaired_electrons": 2}], "unpaired_electrons_tried_in_either_method": [0, 2, 4], "starts": {"HSE06": 3, "r²SCAN": 19}, "largest_force_ev_per_angstrom": 0.014, "relaxed_positions_of_atoms_that_moved_over_0.15_angstrom": {"N11": [5.26, 3.13, 5.41], "N12": [10.39, 3.45, 7.87], "N16": [11.01, 7.41, 2.14], "O21": [5.3, 10.15, 4.94], "O22": [11.04, 0.57, 7.8], "O25": [1.48, 0.16, 10.48], "O26": [6.11, 7.7, 4.77], "O28": [8.88, 4.54, 5.74], "O31": [6.35, 5.52, 6.46], "O33": [9.01, 2.32, 1.17], "O34": [11.16, 6.2, 7.02], "O35": [3.95, 5.0, 6.97], "O38": [8.99, 2.02, 6.35], "O42": [3.61, 6.36, 0.24], "O43": [1.55, 2.73, 10.53], "O44": [6.46, 1.28, 3.72], "O45": [4.64, 5.57, 4.38], "O47": [1.19, 2.79, 8.0], "O52": [6.68, 6.29, 2.8], "O57": [4.35, 7.51, 2.56], "O60": [8.52, 7.04, 6.87], "O61": [7.95, 4.62, 1.0], "O65": [9.16, 6.7, 3.9], "O66": [6.54, 9.58, 2.78], "O68": [2.89, 4.45, 9.18], "O69": [2.15, 8.25, 0.91], "Si72": [5.37, 8.77, 5.77], "Si77": [10.38, 4.47, 9.24], "Si83": [4.32, 4.42, 8.45], "Si87": [5.08, 4.85, 5.81], "Si91": [1.47, 3.73, 9.28], "Si98": [11.42, 2.14, 7.44], "Si102": [9.89, 6.98, 7.69], "Si104": [8.94, 3.54, 6.97], "Si105": [5.36, 6.79, 3.6], "Ir110": [7.85, 6.13, 5.29]}}, {"charge": "−2", "unpaired_electrons": 1, "carriers": "on or beside the defect", "lowest_of_the_charges_tried_at_fermi_levels": "above 4.38 eV", "formation_energy_in_r2scan_ev": 15.25, "correction_included_in_hse06_ev": 1.03, "bonds_of_the_added_Ir": "O at 1.97, O at 1.98, O at 1.98, O at 2.06 Å", "atoms_with_most_spin": [{"atom": "Ir110", "spin": 0.78}], "other_minima": [{"uncorrected_energy_over_this_in_hse06_ev": 0.17, "unpaired_electrons": 1}, {"uncorrected_energy_over_this_in_hse06_ev": 0.95, "unpaired_electrons": 3}], "unpaired_electrons_tried_in_either_method": [1, 3], "starts": {"HSE06": 3, "r²SCAN": 17}, "largest_force_ev_per_angstrom": 0.018, "relaxed_positions_of_atoms_that_moved_over_0.15_angstrom": {"N11": [5.26, 3.16, 5.39], "N12": [10.3, 3.65, 7.67], "N17": [5.45, 4.92, 9.57], "N19": [5.21, 3.02, 8.13], "O22": [11.04, 0.59, 7.85], "O25": [1.47, 0.15, 10.53], "O26": [6.02, 7.83, 4.7], "O27": [11.69, 2.15, 5.79], "O28": [8.11, 3.7, 5.33], "O31": [6.48, 5.44, 6.6], "O32": [10.98, 0.71, 1.02], "O33": [9.05, 2.37, 1.1], "O34": [11.2, 6.28, 7.1], "O35": [4.03, 5.1, 6.93], "O36": [10.4, 8.67, 8.04], "O37": [0.21, 4.83, 9.5], "O38": [9.25, 1.88, 6.59], "O43": [1.54, 2.75, 10.45], "O45": [4.8, 5.6, 4.39], "O47": [0.98, 2.82, 7.93], "O49": [9.46, 3.68, 10.23], "O51": [9.68, 6.08, 8.99], "O57": [4.37, 7.52, 2.51], "O58": [2.18, 6.31, 2.63], "O60": [8.67, 7.38, 6.74], "O65": [9.28, 6.2, 4.17], "O68": [2.79, 4.45, 9.02], "Si77": [10.3, 4.55, 9.11], "Si83": [4.27, 4.44, 8.39], "Si87": [5.22, 4.87, 5.82], "Si91": [1.36, 3.73, 9.19], "Si98": [11.18, 2.18, 7.34], "Si102": [9.92, 7.12, 7.7], "Si104": [8.77, 3.58, 6.8], "Si105": [5.43, 6.85, 3.57], "Ir110": [8.25, 5.7, 5.79]}}], "notes_on_the_results": {"warnings": ["HSE06 often shares a hole between two O in silica, as at five of our six sites of Al there, where spin resonance finds it on one."]}}